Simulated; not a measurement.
{"formula": "Ti2N", "space_group": "I4_1/amd", "property": "lattice thermal conductivity", "of": {"temperature_K": 300}, "method": {"name": "the phonons' Boltzmann equation with three-phonon, four-phonon and isotope scattering but none by electrons, and wave-like tunnelling between branches, on forces from r²SCAN", "program": "The DFT code, phono3py 4.13 and FourPhonon 1.3, with our own scripts for the force constants", "known_error": "In our test on six metals, against the lattice's part in published calculations that have the electrons' scattering, three came within 15% and three were about 2 to 4 times too high, and four carbides and nitrides that we checked for their high values were 4 to 9 times too high."}, "notes": ["The conductivity is a mean over directions, for the perfect lattice as it is at 0 K, whether or not that survives to this temperature.", "The force constants were fitted to the forces in 108 randomly displaced supercells, without the long-range forces of Born charges, which need a gap.", "In r²SCAN the crystal has no gap, or one of under 0.1 eV. Heat that electrons carry, which is most of a good metal's, is left out, and so is their scattering of phonons. In our test, InAs, InSb and black phosphorus, whose calculated gaps are under 0.1 eV, came within 13% of their measured conductivities. Cu, TiC and θ-TaN came within 15% of the lattice's part in published calculations that have that scattering, but W was 4 times as high. Al was about 2 to 3.5 times as high as published even without it. TiN, HfN, TaC and NbC, which were checked for their high values, were 4 to 9 times as high as published lattice parts.", "The strongest bonds set the cubic forces' share, which says little of a loosely held atom.", "The carriers' medians are weighted by the heat that each mode carries, and that of the free path needn't be the product of the other two. These medians follow whichever modes still carry the heat, so more scattering can raise them.", "Branches are counted from the lowest at each wavevector.", "The phonons' mesh has 2,366 wavevectors, and a listed mode's share of the heat is that of all its equivalent wavevectors together. The modes nearest Γ also stand for the longer waves that the mesh misses, so their shares, and those of the lowest frequencies, depend on the mesh.", "Tunnelling between branches is in the conductivity, and is left out of the shares of the heat and of the medians.", "The grains' walls are taken to scatter every phonon. The values by axis within one grain have the bulk crystal's tunnelling.", "The heat capacity and the diffusivity too are the vibrations' alone.", "The supercells' electrons are smeared by 0.2 eV, which weakens any anomaly that comes from the Fermi surface.", "Wavevectors q are in the reciprocal axes of the conventional cell.", "The remaining notes are on the crystal's structure and ground state.", "A real form can lie above another if it is made at high pressure or temperature. DFT can also misrank two forms, as r²SCAN puts rutile above anatase, and hcp Co above bcc."], "caution": "Some of these results are doubtful; see the notes after them.", "structure": {"origin_choice": 2, "cell": {"a": 4.128, "c": 8.856}, "sites": [["Ti", "8e", 0, 0.25, 0.1061], ["N", "4a", 0, 0.75, 0.125]], "relaxed_in": "r²SCAN", "starting_structure": "a measured one from the Crystallography Open Database"}, "values": {"conductivity_W_per_m_K": 47, "conductivity_by_axis_W_per_m_K": {"a": 48, "b": 48, "c": 45}, "isotopically_pure_conductivity_W_per_m_K": 51, "conductivity_in_100_nm_grains_W_per_m_K": 22, "conductivity_by_axis_within_one_100_nm_grain_W_per_m_K": {"a": 24, "b": 24, "c": 17}, "frequency_below_which_heat_is_carried_in_100_nm_grains_cm-1": {"50%": 151, "90%": 260}, "percent_of_heat_by_the_lowest_three_branches_in_100_nm_grains": 72, "lattice_thermal_diffusivity_mm2_per_s": 19, "isochoric_heat_capacity_MJ_per_m3_K": 2.52, "heat_carriers": {"median_free_path_nm": 140, "median_speed_km_per_s": 4.2, "median_lifetime_ps": 25, "percent_of_heat_capacity_that_carries_half_the_heat": 1.3}, "frequency_below_which_heat_is_carried_cm-1": {"50%": 110, "90%": 215}, "percent_of_heat_by_frequency_cm-1": {"0 to 50": 15, "50 to 100": 30, "100 to 150": 25, "150 to 200": 16, "200 to 250": 8, "250 to 300": 3, "over 300": 3}, "percent_of_heat_by_branch": {"1": 25, "2": 29, "3": 32, "4": 3, "5": 3, "6": 3, "7 to 18": 6}, "modes_that_carry_the_most_heat": [{"branch": 3, "at": "q = (1/13, 0, 1/7)", "equivalent_wavevectors": 8, "frequency_cm-1": 69, "speed_km_per_s": 8.1, "lifetime_ps": 81, "percent_of_heat": 3.4}, {"branch": 2, "at": "q = (1/13, 0, 0)", "equivalent_wavevectors": 4, "frequency_cm-1": 31, "speed_km_per_s": 5.0, "lifetime_ps": 280, "percent_of_heat": 2.8}, {"branch": 3, "at": "q = (1/13, 0, 0)", "equivalent_wavevectors": 4, "frequency_cm-1": 56, "speed_km_per_s": 8.5, "lifetime_ps": 89, "percent_of_heat": 2.6}, {"branch": 1, "at": "q = (1/13, 0, 1/7)", "equivalent_wavevectors": 8, "frequency_cm-1": 37, "speed_km_per_s": 4.5, "lifetime_ps": 190, "percent_of_heat": 2.5}, {"branch": 1, "at": "q = (1/13, 0, 0)", "equivalent_wavevectors": 4, "frequency_cm-1": 25, "speed_km_per_s": 4.1, "lifetime_ps": 330, "percent_of_heat": 2.2}, {"branch": 3, "at": "q = (1/13, 1/13, 1/7)", "equivalent_wavevectors": 8, "frequency_cm-1": 84, "speed_km_per_s": 7.8, "lifetime_ps": 60, "percent_of_heat": 2.1}, {"branch": 3, "at": "q = (0, 0, 1/7)", "equivalent_wavevectors": 2, "frequency_cm-1": 44, "speed_km_per_s": 8.0, "lifetime_ps": 150, "percent_of_heat": 1.6}, {"branch": 2, "at": "q = (1/13, 0, 1/7)", "equivalent_wavevectors": 8, "frequency_cm-1": 42, "speed_km_per_s": 4.9, "lifetime_ps": 91, "percent_of_heat": 1.4}], "heat_capacity_weighted_anharmonic_linewidth_percent_of_frequency": 0.4, "cubic_forces_at_classical_thermal_displacements_percent_of_harmonic": 12, "four_phonon_percent_of_heat_carrying_phonons_scattering": 2, "tunnelling_percent_of_conductivity": 1}, "ground_state": {"method": "r²SCAN", "program": "dft", "energy_above_hull_meV_per_atom": 16, "magnetic_order": "none"}, "notes_on_the_results": {"notes": ["Its phonons live so long that scattering by electrons, which is left out, may well dominate. So the conductivity may be several times too high, and fall too fast with temperature.", "The conductivity would be 3% higher without four-phonon scattering, and 4% lower in the relaxation-time approximation.", "Our own correction for the longest sound waves, which phono3py's mesh samples poorly, gives 10% of the conductivity.", "By the fitted force constants, the lowest optical mode at Γ is 219 cm⁻¹, moving the atoms mostly perpendicular to c, with 100% of its kinetic energy on Ti; and the lowest mode of the waves that double the cell, at q = (1/2, 1/2, 0), is 70 cm⁻¹, moving the atoms mostly perpendicular to c, with 100% of its kinetic energy on Ti.", "A separate calculation of its harmonic spectrum, by frozen waves, found no imaginary mode at its own wavevectors.", "The remaining notes are on the crystal's structure and ground state.", "The crystal lies 16 meV per atom above another structure of this formula, a measured one (COD 1100031) in space group P4_2/mnm."]}, "run_times": {"this_property": ["Drawing of randomly displaced supercells: 1 s on 4 vCPUs (AMD EPYC).", "r²SCAN single point, 104 runs: from 9 s (18 atoms, 90 k-points) to 44 s (30 atoms, 60 k-points) on 16 vCPUs (AMD EPYC), summing to 32 min.", "r²SCAN single point, 8 runs (18 atoms, 75 k-points): 28 to 37 s each on 4 vCPUs (AMD EPYC), summing to 4.3 min.", "phono3py and FourPhonon, phonon Boltzmann transport with three-phonon scattering and randomly sampled four-phonon processes, after a fit of force constants to given forces (6 atoms, 2,366 three-phonon q-points): 3.6 min on 16 vCPUs (AMD EPYC).", "Together these used 9.8 vCPU-hours."]}}